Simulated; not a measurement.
{"formula": "PbRe2O8", "space_group": "P31m", "property": "spin–orbit splittings at the band edges", "method": {"name": "r²SCAN with spin–orbit coupling", "program": "dft", "known_error": "In our tests on 11 semiconductors with no atom heavier than tellurium, r²SCAN's split-off energies were typically 5% under the measured ones (in Carrier and Wei, arXiv:cond-mat/0403409), while its gaps are usually too narrow, and its spin splittings have had only one test against measurement (Sakano et al., arXiv:1205.3005)."}, "notes": ["The bands, and so the gap, were made self-consistent with spin–orbit coupling, with no atom moved.", "Coordinates of k are in the reciprocal axes of the conventional cell.", "The remaining notes are on the crystal's structure and ground state.", "The gap in r²SCAN is typically 20 to 30% too narrow, by our tests.", "With spin–orbit coupling a gap in r²SCAN is usually too narrow, so it needn't be nearer the real one than the gap without."], "caution": "The crystal's structure or ground state is in some doubt; see the notes after the results.", "values": {"r²SCAN_gap_without_the_coupling_eV": 4.14, "r²SCAN_gap_with_the_coupling_eV": 3.89, "valence_top_at": "L", "conduction_bottom_at": "near k = (0.33, 0.33, 0.42)", "valence_spin_splitting_meV": 0, "valence_spin_splitting_coefficient_α_eV_Å": 0.07, "conduction_spin_splitting_meV": 0}, "structure": {"cell": {"a": 11.362, "c": 4.65}, "sites": [["Pb", "1a", 0, 0, 0], ["Pb", "2b", "1/3", "2/3", 0.4539], ["Re", "3c", 0.2882, 0, 0.4886], ["Re", "3c", 0.6206, 0, 0.9864], ["O", "3c", 0.1426, 0, 0.6037], ["O", "3c", 0.2864, 0, 0.1209], ["O", "3c", 0.6154, 0, 0.6188], ["O", "3c", 0.7669, 0, 0.0894], ["O", "6d", 0.1446, 0.4335, 0.6031], ["O", "6d", 0.1473, 0.6235, 0.1018]], "relaxed_in": "r²SCAN", "starting_structure": "a calculated one from the Materials Project"}, "ground_state": {"method": "r²SCAN", "program": "dft", "energy_above_hull_meV_per_atom": 0, "magnetic_order": "none"}, "notes_on_the_results": {"notes": ["Without the coupling, neither edge is a threefold level that lies clear of the other bands, so no split-off energy is given.", "Spins at the valence edge: the band's two branches lie within 1 meV of each other. Near L they part by 2αk, with a linear coefficient α of 0.07 eV Å along [2 1 0], under 0.05 along [0 1 0], and next to nothing at right angles to both. The spins mix Rashba's pattern with Dresselhaus's. Their component along any one axis makes up at most 88% of their squared length, with each direction of k weighted by its splitting squared. The points that are equivalent to it, or nearly, have other axes, and over them all the share is 48%. Rashba's pattern makes up 18% of the spins' squared length, with the same weights.", "Spins at the conduction edge: the band's two branches lie within 1 meV of each other. The edge is a valley away from the k-points at which time reversal makes them meet, so it has no linear coefficient. Of such points the band comes nearest to the edge at L, 11 meV higher, near which its branches part by 2αk, with α of 0.05 eV Å along [2 1 0] and next to nothing across it.", "The remaining notes are on the crystal's structure and ground state.", "The ground state's band edges weren't searched for again with spin–orbit coupling, so its gap with that may be too wide."]}, "run_times": {"this_property": ["r²SCAN+SOC single point with band energies (33 atoms, 20 k-points, with a search for the band edges over many further k-points): 1.8 min on 16 vCPUs (AMD EPYC)."]}}